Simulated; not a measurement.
{"formula": "ZnGaAlTeSe3", "space_group": "P1", "property": "band gap", "method": {"name": "HSE06, without phonons or spin–orbit coupling, but for the values that name the coupling", "program": "dft", "known_error": "In our tests on 150 semiconductors to which it gave 1 to 4 eV, HSE06 missed the measured gap by 0.3 eV on average, and was up to about 1 eV too narrow in ionic ones."}, "notes": ["The change that spin–orbit coupling makes to the gap is from HSE06 made self-consistent with it.", "In our tests on 16 gaps under 4 eV, HSE06 with the coupling was 0.2 eV narrower than measured on average, and it can be 1 eV narrower in an ionic crystal."], "structure": {"cell": {"a": 5.646, "b": 5.669, "c": 6.771, "alpha": 113.42, "beta": 113.74, "gamma": 91.04}, "sites": [["Zn", "1a", 0, 0, 0], ["Ga", "1a", 0.2261, 0.7413, 0.4876], ["Al", "1a", 0.4832, 0.518, 0.0021], ["Te", "1a", 0.6199, 0.1418, 0.7199], ["Se", "1a", 0.1025, 0.6117, 0.7395], ["Se", "1a", 0.3775, 0.3831, 0.257], ["Se", "1a", 0.8571, 0.8846, 0.2559]], "relaxed_in": "r²SCAN+rVV10", "starting_structure": "a calculated one from the Open Quantum Materials Database"}, "values": {"band_gap_eV": 2.62, "gap_type": "direct", "valence_top_at": "Γ", "conduction_bottom_at": "Γ", "least_direct_gap_eV": 2.62, "band_gap_with_spin_orbit_eV": 2.49, "least_direct_gap_with_spin_orbit_eV": 2.49}, "ground_state": {"method": "r²SCAN+rVV10", "program": "dft", "energy_above_hull_meV_per_atom": 29, "band_gap_eV": 2.19, "band_gap_with_spin_orbit_eV": 2.08, "magnetic_order": "none"}, "run_times": {"this_property": ["HSE06 single point with band energies (7 atoms, 4×4×4 k-mesh, bands at 2 k-points): 22 s on 16 vCPUs (AMD EPYC).", "HSE06 single point (7 atoms, 3×3×3 k-mesh): 11 s on 16 vCPUs (AMD EPYC).", "HSE06+SOC single point (7 atoms, 3×3×3 k-mesh): 62 s on 16 vCPUs (AMD EPYC).", "Together these used 25 vCPU-minutes."]}}